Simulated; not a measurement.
{"formula": "MnGaSe3", "space_group": "Cmc2_1", "property": "one free layer's structure and bands, and the energy to peel it off the crystal", "method": {"name": "r²SCAN+rVV10", "program": "dft", "known_error": "Layers with moments or a Hubbard U are all but untested against measurement, and in our tests of r²SCAN+rVV10 on others its exfoliation energies lay within the wide scatter of measurements for three crystals and 35% under the one measurement for a fourth, and of gapless layers only graphene has been compared, whose work function it put 0.3 eV too low."}, "notes": ["The layer's values leave out spin–orbit coupling.", "The free layer keeps the order of spins that it has within the crystal, and no other was tried.", "r²SCAN can give a metal moments that the real one lacks, so the layer's may be false, and so may the bands that it has with them.", "The shortest contact between the crystal's layers is Se–Se.", "The layer was relaxed with about 14 Å of vacuum between its images, keeping its symmetry, and wasn't tested for distortions or unstable vibrations. Its cell is converged to about 0.3% by its stress, with any steps made between relaxations in fixed cells.", "The space group and the ground state are the bulk crystal's, as are the sizes of the errors in the later notes, though their warnings about the method hold for the layer too.", "The remaining notes are on the crystal's structure and ground state.", "Without a U, r²SCAN+rVV10 can turn an insulating sulfide or selenide with moments into a metal, as r²SCAN did GaV₄S₈ in our tests, though most such metals had no gap in HSE06 either.", "r²SCAN+rVV10 can give a metal moments that are too large, or that the real one lacks, and can choose the wrong order."], "caution": "Some of these results are doubtful; see the notes after them.", "structure": {"free_layer": {"layer_group_in_its_standard_setting": "pm2_1n", "cell": {"a": 3.774, "b": 6.225, "gamma": 90.0}, "columns": ["element", "x", "y", "height_Å", "moment_within_its_sphere_μB"], "atoms": [["Mn", 0.5, 0.5344, -1.584, 3.92], ["Mn", 0.0, 0.0344, 1.584, 3.92], ["Ga", 0.0, 0.9657, -2.513, 0.02], ["Ga", 0.5, 0.4657, 2.513, 0.02], ["Se", 0.5, 0.805, -3.624, -0.01], ["Se", 0.0, 0.3426, -2.783, -0.06], ["Se", 0.0, 0.7604, -0.418, -0.08], ["Se", 0.5, 0.2604, 0.418, -0.08], ["Se", 0.5, 0.8426, 2.783, -0.06], ["Se", 0.0, 0.305, 3.624, -0.01]], "relaxed_in": "r²SCAN+rVV10"}, "bulk_crystal": {"cell": {"a": 3.783, "b": 19.388, "c": 6.225}, "sites": [["Mn", "4a", 0, 0.1688, 0], ["Ga", "4a", 0, 0.3809, 0.0689], ["Se", "4a", 0, 0.0625, 0.7319], ["Se", "4a", 0, 0.2724, 0.2723], ["Se", "4a", 0, 0.3931, 0.6911]], "relaxed_in": "r²SCAN+rVV10", "starting_structure": "a calculated one from the Alexandria database"}}, "values": {"exfoliation_energy_meV_per_Å2": 18.9, "exfoliation_energy_meV_per_atom": 44, "layer_band_gap_eV": 0.0, "layer_states_at_fermi_level_per_eV_per_atom": 0.19, "layer_band_overlap_eV": 0.33, "layer_gap_of_one_spin_eV": 1.6, "layer_work_function_eV": 5.54, "layer_magnetic_order": "ferromagnetic", "layer_net_moment_μB_per_formula_unit": 4.0, "layer_thickness_between_outermost_nuclei_Å": 7.25, "layer_strain_when_freed_percent": {"least": -0.2, "greatest": 0.0}, "layer_spacing_in_the_crystal_Å": 9.69, "shortest_contact_between_layers_Å": 3.8}, "ground_state": {"method": "r²SCAN+rVV10", "program": "dft", "energy_above_hull_meV_per_atom": 26, "magnetic_order": "ferromagnetic"}, "notes_on_the_results": {"notes": ["The layer's bands overlap only slightly, and the method makes gaps too narrow, so the real layer may have one.", "The layer is a half-metal, whose Fermi level lies in the gap of one spin."]}, "run_times": {"this_property": ["r²SCAN+rVV10 single point, 8 runs (10 atoms, spin-polarised): from 27 s (135 k-points, cell with vacuum) to 4.2 min (945 k-points) on 16 vCPUs, summing to 11 min.", "r²SCAN+rVV10 relaxation in a fixed cell, 4 runs (10 atoms, 135 k-points, spin-polarised, cell with vacuum, 4 steps): 26 to 40 s each on 16 vCPUs (AMD EPYC), summing to 2.2 min.", "r²SCAN+rVV10 single point with band energies, 4 runs (10 atoms, 135 k-points, spin-polarised, cell with vacuum): from 25 s (bands at 18 k-points) to 58 s (bands at 112 k-points) on 16 vCPUs (AMD EPYC), summing to 2.5 min.", "Together these used 4.1 vCPU-hours."]}}